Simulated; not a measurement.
{"material": "amorphous Si₁O₁.₇₁N₀.₁₉ on SiGe₃", "family": "amorphous insulators on silicon, germanium and other cubic channels", "design": {"channel": "SiGe3", "host": "Si", "guest": null, "share": 0.1, "nitrogen": 0.1}, "what": "one periodic stack of amorphous Si₁O₁.₇₁N₀.₁₉ and SiGe₃(001), with two interfaces", "formula": "Ge64N10O97Si72", "method": "A stack is periodic, with two abrupt interfaces on SiGe₃(001), and has no native oxide, interlayer, hydrogen or fixed charge. The insulator has just enough extra anions to take the electrons of the faces' cut bonds. The channel is an unstrained, ordered cell of eight atoms, and not a random alloy. The insulator was melted and quenched between the faces by the learned potential PET-MAD, with every mass set to 25 u, under restraints that keep the channel whole, its back bonds free of anions, the anions apart and the film unpolarised. Then r²SCAN relaxed it for up to about eight steps at one k-point, with the channel's inner planes held, and lined up the two sides by the potentials at their atoms. The insulator's edges are medians over 6 cells of the glass alone, which PET-MAD quenched and r²SCAN relaxed. They are from PBE0 with 1/ε∞ of exact exchange, in one snapshot of PET-MAD's zero-point and 300 K vibrations. The channel's edges are HSE06's at r²SCAN's lattice, with the valence edge raised as spin–orbit coupling raises r²SCAN's. The code is our DFT code, but for the channel's lattice and spin–orbit shift and the glass's ε∞, which are VASP's.", "check_against_measurements": {"summary": "This method failed its check, against internal photoemission from one group on 12 channels and photoemission from seven groups on silicon. Between channels, a change in the insulator's conduction edge over the channel's valence edge was 0.68 eV off (root mean square), where 0.5 was allowed and predicting no change gives 0.70. A change of insulator was 0.69 eV off for electrons, against 0.64, and 0.87 for holes, against 0.92. Without silica, both were about twice as far off as predicting no change. Against internal photoemission, the conduction edges of insulators other than silica lay 0.5 eV too low on silicon, on average, and 0.5 eV too high on germanium. Barriers for holes were 0.7 eV too high on average, and Al₂O₃'s and HfO₂'s on silicon 0.9 to 2.3 eV too high. Nine of the alloy channels weren't compared, SiGe among them. The channel's gap, which the barrier for electrons subtracts, is unchecked, as are the density, the permittivity and the bonds.", "properties": {}}, "caveats": ["The potential feels no long-range field, and it sets where the ions near the interface end up, and so the interface's dipole. Melting eight pairs again in r²SCAN moved their mean barriers by up to 0.7 eV, and the standard errors leave that out.", "A stack has a gap if r²SCAN gives it over 0.3 eV at its one k-point. The others are averaged in, and the mean is unsound if they are the majority.", "By our own rule, a cell is partly crystallised if its cations' strongest Bragg peak is over half a perfect crystal's. Glassy ones have 0.15 to 0.4 of it, and some lie between.", "The hybrid's gaps of these glasses can miss those of real films by about 2 eV either way. Silica's is 9.9 eV against a measured 8.9 (Afanas'ev and Stesmans, 2000)."], "this_stack": {"electron_barrier_ev": 4.142, "hole_barrier_ev": 3.587, "r2scan_gap_at_one_k_point_ev": 0.791}, "mean_of_all_stacks": {"electron_barrier_ev": null, "hole_barrier_ev": null, "percent_with_a_gap": 30.0}, "partly_crystallised": false, "strongest_bragg_peak_of_the_cations": 0.22, "mean_atom_of_the_channel_faces": {"bonds_to_insulator_anions": 2.125, "bonds_to_insulator_cations": 0.125, "bonds_along_the_face": 0.0, "share_with_under_four_bonds": 0.0}, "largest_force_left_ev_angstrom": 0.769, "quench_ps": 13.8, "structure_from_learned_potential": {"lattice_angstrom": [[11.229, 0.0, 0.0], [0.0, 11.229, 0.0], [0.0, 0.0, 32.888]], "sites_fractional": [["Ge", 0.0315, 0.0139, 0.427], ["Ge", 0.2223, 0.2445, 0.4456], ["Ge", 0.9687, 0.4826, 0.4231], ["Ge", 0.2832, 0.7696, 0.4182], ["Ge", 0.52, 0.9801, 0.4277], ["Ge", 0.7675, 0.2664, 0.4439], ["Ge", 0.5299, 0.5371, 0.4256], ["Ge", 0.7534, 0.7406, 0.4163], ["Ge", 0.3737, 0.1286, 0.3957], ["Ge", 0.3816, 0.6164, 0.3784], ["Ge", 0.8668, 0.1248, 0.3906], ["Ge", 0.8735, 0.6142, 0.375], ["Si", 0.1303, 0.3775, 0.3899], ["Si", 0.1429, 0.8898, 0.3797], ["Si", 0.6404, 0.3743, 0.3902], ["Si", 0.6397, 0.8804, 0.3777], ["Si", 0.262, 0.0131, 0.3415], ["Si", 0.2441, 0.4951, 0.3425], ["Si", 0.7572, 0.0089, 0.3407], ["Si", 0.741, 0.4914, 0.3399], ["Ge", 0.002, 0.2503, 0.3462], ["Ge", 0.0086, 0.7553, 0.3419], ["Ge", 0.5031, 0.2541, 0.3483], ["Ge", 0.5052, 0.7545, 0.3397], ["Ge", 0.1264, 0.1236, 0.2988], ["Ge", 0.3736, 0.3764, 0.2988], ["Ge", 0.1264, 0.6236, 0.2988], ["Ge", 0.3736, 0.8764, 0.2988], ["Ge", 0.6264, 0.1236, 0.2988], ["Ge", 0.8736, 0.3764, 0.2988], ["Ge", 0.6264, 0.6236, 0.2988], ["Ge", 0.8736, 0.8764, 0.2988], ["Ge", 0.0014, 0.9986, 0.2551], ["Ge", 0.2486, 0.2514, 0.2551], ["Ge", 0.0014, 0.4986, 0.2551], ["Ge", 0.2486, 0.7514, 0.2551], ["Ge", 0.5014, 0.9986, 0.2551], ["Ge", 0.7486, 0.2514, 0.2551], ["Ge", 0.5014, 0.4986, 0.2551], ["Ge", 0.7486, 0.7514, 0.2551], ["Ge", 0.3736, 0.1236, 0.2125], ["Ge", 0.3736, 0.6236, 0.2125], ["Ge", 0.8736, 0.1236, 0.2125], ["Ge", 0.8736, 0.6236, 0.2125], ["Si", 0.1264, 0.3764, 0.2124], ["Si", 0.1264, 0.8764, 0.2124], ["Si", 0.6264, 0.3764, 0.2124], ["Si", 0.6264, 0.8764, 0.2124], ["Si", 0.2486, 0.9986, 0.1707], ["Si", 0.2486, 0.4986, 0.1707], ["Si", 0.7486, 0.9986, 0.1707], ["Si", 0.7486, 0.4986, 0.1707], ["Ge", 0.0014, 0.2514, 0.1707], ["Ge", 0.0014, 0.7514, 0.1707], ["Ge", 0.5014, 0.2514, 0.1707], ["Ge", 0.5014, 0.7514, 0.1707], ["Ge", 0.1264, 0.1236, 0.128], ["Ge", 0.3736, 0.3764, 0.128], ["Ge", 0.1264, 0.6236, 0.128], ["Ge", 0.3736, 0.8764, 0.128], ["Ge", 0.6264, 0.1236, 0.128], ["Ge", 0.8736, 0.3764, 0.128], ["Ge", 0.6264, 0.6236, 0.128], ["Ge", 0.8736, 0.8764, 0.128], ["Ge", 0.9996, 0.9991, 0.082], ["Ge", 0.255, 0.2505, 0.0855], ["Ge", 0.003, 0.492, 0.0865], ["Ge", 0.2459, 0.7531, 0.0831], ["Ge", 0.5031, 0.995, 0.0854], ["Ge", 0.7631, 0.2433, 0.0859], ["Ge", 0.4989, 0.5011, 0.082], ["Ge", 0.737, 0.7616, 0.0849], ["Ge", 0.381, 0.1232, 0.0441], ["Ge", 0.3641, 0.6291, 0.0373], ["Ge", 0.8698, 0.1152, 0.0353], ["Ge", 0.8613, 0.6175, 0.0524], ["Si", 0.1331, 0.3735, 0.044], ["Si", 0.1242, 0.877, 0.0384], ["Si", 0.6403, 0.3703, 0.0481], ["Si", 0.6291, 0.8936, 0.0384], ["Si", 0.2596, 0.0032, 0.0006], ["Si", 0.2013, 0.5296, 0.0011], ["Si", 0.7066, 0.062, 0.9779], ["Si", 0.7498, 0.4999, 0.0064], ["Ge", 0.0506, 0.217, 0.9998], ["Ge", 0.9818, 0.7291, 0.0075], ["Ge", 0.5565, 0.2123, 0.0103], ["Ge", 0.4707, 0.7898, 0.9974], ["Si", 0.3508, 0.8725, 0.7881], ["Si", 0.691, 0.1128, 0.5855], ["Si", 0.2823, 0.471, 0.6919], ["O", 0.931, 0.92, 0.8424], ["O", 0.7429, 0.6985, 0.7202], ["Si", 0.3658, 0.3392, 0.769], ["O", 0.823, 0.6131, 0.5114], ["O", 0.6044, 0.3815, 0.6424], ["O", 0.8529, 0.7363, 0.973], ["O", 0.7933, 0.7291, 0.6393], ["O", 0.2134, 0.5664, 0.5808], ["Si", 0.6947, 0.086, 0.8259], ["Si", 0.0792, 0.5563, 0.5994], ["O", 0.2547, 0.3861, 0.6533], ["Si", 0.7148, 0.4262, 0.8848], ["Si", 0.0923, 0.6875, 0.6811], ["O", 0.0518, 0.4263, 0.6188], ["O", 0.8563, 0.3901, 0.5398], ["O", 0.0028, 0.4962, 0.8355], ["O", 0.8058, 0.9599, 0.9654], ["Si", 0.923, 0.6823, 0.4851], ["O", 0.1812, 0.1905, 0.8969], ["N", 0.0738, 0.718, 0.8581], ["Si", 0.5215, 0.6767, 0.8106], ["O", 0.9649, 0.1319, 0.9164], ["Si", 0.3126, 0.4755, 0.9158], ["O", 0.6097, 0.7702, 0.5872], ["O", 0.6214, 0.005, 0.4686], ["N", 0.3699, 0.9151, 0.9737], ["O", 0.8558, 0.7796, 0.4558], ["O", 0.5281, 0.7274, 0.9494], ["O", 0.0737, 0.95, 0.474], ["O", 0.3096, 0.3917, 0.8109], ["O", 0.8062, 0.1961, 0.576], ["O", 0.5876, 0.1739, 0.614], ["Si", 0.6124, 0.3456, 0.7354], ["O", 0.3293, 0.9512, 0.6686], ["Si", 0.8313, 0.1876, 0.9086], ["N", 0.2277, 0.5212, 0.8761], ["Si", 0.4573, 0.9823, 0.9359], ["O", 0.5004, 0.2971, 0.9681], ["O", 0.9578, 0.7156, 0.697], ["O", 0.5525, 0.2601, 0.7006], ["Si", 0.8533, 0.2172, 0.7637], ["O", 0.0168, 0.7577, 0.5124], ["Si", 0.278, 0.9446, 0.5593], ["Si", 0.4997, 0.7944, 0.5563], ["Si", 0.0741, 0.5685, 0.8713], ["O", 0.4922, 0.9131, 0.8945], ["Si", 0.5136, 0.723, 0.47], ["N", 0.4597, 0.505, 0.9264], ["O", 0.952, 0.8376, 0.9163], ["O", 0.9472, 0.1875, 0.7274], ["O", 0.7729, 0.4515, 0.8414], ["O", 0.9135, 0.3216, 0.7922], ["O", 0.1327, 0.0496, 0.7087], ["O", 0.745, 0.5678, 0.5832], ["O", 0.3599, 0.3278, 0.9073], ["O", 0.0051, 0.5238, 0.9135], ["Si", 0.1399, 0.7353, 0.8075], ["O", 0.4057, 0.6849, 0.5563], ["Si", 0.3428, 0.6167, 0.5935], ["Si", 0.0223, 0.8529, 0.8741], ["O", 0.6104, 0.2338, 0.4664], ["Si", 0.8859, 0.4543, 0.8096], ["O", 0.1941, 0.7396, 0.4603], ["Si", 0.0761, 0.1001, 0.8861], ["Si", 0.3221, 0.1895, 0.8939], ["O", 0.8525, 0.4591, 0.9743], ["O", 0.6264, 0.6182, 0.7845], ["O", 0.4226, 0.9174, 0.5637], ["O", 0.6873, 0.5537, 0.9088], ["Si", 0.6133, 0.8594, 0.8734], ["N", 0.8168, 0.09, 0.7914], ["O", 0.6001, 0.6116, 0.6455], ["O", 0.0169, 0.2072, 0.5385], ["Si", 0.6196, 0.241, 0.6566], ["O", 0.0941, 0.6219, 0.9911], ["Si", 0.1466, 0.3226, 0.6291], ["O", 0.5771, 0.1562, 0.8121], ["O", 0.4424, 0.5949, 0.4705], ["O", 0.1801, 0.5754, 0.6974], ["O", 0.8436, 0.5416, 0.7732], ["O", 0.8739, 0.3848, 0.4505], ["Si", 0.1277, 0.8279, 0.4924], ["Si", 0.2249, 0.9388, 0.7048], ["O", 0.6288, 0.0864, 0.5417], ["N", 0.7913, 0.1225, 0.8651], ["O", 0.7244, 0.2705, 0.7521], ["O", 0.2844, 0.3887, 0.7327], ["O", 0.7925, 0.9086, 0.6869], ["N", 0.6256, 0.6677, 0.4399], ["Si", 0.8262, 0.84, 0.9391], ["N", 0.17, 0.8154, 0.681], ["Si", 0.6884, 0.6708, 0.6124], ["Si", 0.8485, 0.5302, 0.551], ["O", 0.4494, 0.7685, 0.7819], ["O", 0.9409, 0.0587, 0.6597], ["Si", 0.8252, 0.7647, 0.6862], ["O", 0.2078, 0.6049, 0.8011], ["Si", 0.6629, 0.1241, 0.4949], ["O", 0.3689, 0.1948, 0.773], ["O", 0.1926, 0.2688, 0.5859], ["O", 0.9781, 0.574, 0.5659], ["Si", 0.0273, 0.1323, 0.69], ["Si", 0.8759, 0.2457, 0.5355], ["O", 0.4303, 0.579, 0.8297], ["Si", 0.9044, 0.0592, 0.8326], ["O", 0.3363, 0.7175, 0.6299], ["O", 0.7454, 0.0032, 0.6129], ["O", 0.0595, 0.7764, 0.7724], ["O", 0.2325, 0.0767, 0.5477], ["O", 0.0875, 0.2321, 0.6613], ["O", 0.7566, 0.1756, 0.9502], ["O", 0.3739, 0.1676, 0.8504], ["O", 0.1172, 0.9614, 0.8869], ["O", 0.0951, 0.1563, 0.4359], ["O", 0.7331, 0.1552, 0.6719], ["Si", 0.9428, 0.4171, 0.9389], ["Si", 0.5769, 0.5939, 0.9399], ["O", 0.6692, 0.4743, 0.7231], ["O", 0.5858, 0.0167, 0.9544], ["Si", 0.5068, 0.3558, 0.9241], ["O", 0.2162, 0.9021, 0.6011], ["O", 0.2514, 0.8265, 0.8195], ["O", 0.4223, 0.9838, 0.8069], ["O", 0.4308, 0.8318, 0.4455], ["O", 0.4229, 0.5075, 0.6849], ["O", 0.7183, 0.828, 0.9064], ["O", 0.8478, 0.3446, 0.9064], ["O", 0.6342, 0.558, 0.9844], ["O", 0.0281, 0.1301, 0.8404], ["O", 0.0329, 0.3208, 0.9574], ["O", 0.5777, 0.7376, 0.8511], ["O", 0.0697, 0.6573, 0.6333], ["O", 0.2396, 0.4731, 0.9577], ["O", 0.0055, 0.5849, 0.4616], ["O", 0.1645, 0.106, 0.9828], ["Si", 0.7226, 0.5857, 0.7496], ["Si", 0.4358, 0.1241, 0.809], ["Si", 0.2684, 0.8412, 0.642], ["O", 0.6572, 0.9506, 0.8382], ["O", 0.5056, 0.3765, 0.7668], ["Si", 0.5149, 0.4964, 0.646], ["O", 0.2311, 0.8573, 0.5242], ["O", 0.428, 0.507, 0.6065], ["O", 0.3809, 0.1019, 0.9265], ["O", 0.5547, 0.7892, 0.5106], ["Si", 0.8004, 0.0284, 0.6583], ["N", 0.6134, 0.3244, 0.8924], ["Si", 0.1626, 0.2039, 0.5424], ["N", 0.8072, 0.1811, 0.4938], ["O", 0.2172, 0.2635, 0.5005], ["O", 0.2925, 0.9195, 0.7469], ["Si", 0.2967, 0.5262, 0.8278]]}, "structure_after_r2scan": {"lattice_angstrom": [[11.229, 0.0, 0.0], [0.0, 11.229, 0.0], [0.0, 0.0, 32.888]], "sites_fractional": [["Ge", 0.0221, 0.005, 0.4233], ["Ge", 0.2079, 0.2353, 0.4444], ["Ge", 0.9645, 0.4795, 0.4227], ["Ge", 0.2768, 0.7691, 0.4169], ["Ge", 0.5148, 0.9764, 0.4264], ["Ge", 0.7595, 0.2614, 0.4406], ["Ge", 0.5249, 0.5408, 0.4244], ["Ge", 0.7484, 0.7407, 0.418], ["Ge", 0.37, 0.1265, 0.3971], ["Ge", 0.3766, 0.617, 0.3777], ["Ge", 0.861, 0.1209, 0.3901], ["Ge", 0.8679, 0.6145, 0.3763], ["Si", 0.1279, 0.3754, 0.391], ["Si", 0.1403, 0.8875, 0.3779], ["Si", 0.6354, 0.3763, 0.391], ["Si", 0.6379, 0.8788, 0.3779], ["Si", 0.2609, 0.0124, 0.3411], ["Si", 0.2428, 0.4933, 0.3416], ["Si", 0.7545, 0.0062, 0.34], ["Si", 0.7399, 0.4915, 0.3396], ["Ge", 0.9996, 0.2475, 0.3463], ["Ge", 0.005, 0.7519, 0.3416], ["Ge", 0.5009, 0.2532, 0.3483], ["Ge", 0.504, 0.7536, 0.3395], ["Ge", 0.1264, 0.1236, 0.2988], ["Ge", 0.3736, 0.3764, 0.2988], ["Ge", 0.1264, 0.6236, 0.2988], ["Ge", 0.3736, 0.8764, 0.2988], ["Ge", 0.6264, 0.1236, 0.2988], ["Ge", 0.8736, 0.3764, 0.2988], ["Ge", 0.6264, 0.6236, 0.2988], ["Ge", 0.8736, 0.8764, 0.2988], ["Ge", 0.0014, 0.9986, 0.2551], ["Ge", 0.2486, 0.2514, 0.2551], ["Ge", 0.0014, 0.4986, 0.2551], ["Ge", 0.2486, 0.7514, 0.2551], ["Ge", 0.5014, 0.9986, 0.2551], ["Ge", 0.7486, 0.2514, 0.2551], ["Ge", 0.5014, 0.4986, 0.2551], ["Ge", 0.7486, 0.7514, 0.2551], ["Ge", 0.3736, 0.1236, 0.2125], ["Ge", 0.3736, 0.6236, 0.2125], ["Ge", 0.8736, 0.1236, 0.2125], ["Ge", 0.8736, 0.6236, 0.2125], ["Si", 0.1264, 0.3764, 0.2124], ["Si", 0.1264, 0.8764, 0.2124], ["Si", 0.6264, 0.3764, 0.2124], ["Si", 0.6264, 0.8764, 0.2124], ["Si", 0.2486, 0.9986, 0.1707], ["Si", 0.2486, 0.4986, 0.1707], ["Si", 0.7486, 0.9986, 0.1707], ["Si", 0.7486, 0.4986, 0.1707], ["Ge", 0.0014, 0.2514, 0.1707], ["Ge", 0.0014, 0.7514, 0.1707], ["Ge", 0.5014, 0.2514, 0.1707], ["Ge", 0.5014, 0.7514, 0.1707], ["Ge", 0.1264, 0.1236, 0.128], ["Ge", 0.3736, 0.3764, 0.128], ["Ge", 0.1264, 0.6236, 0.128], ["Ge", 0.3736, 0.8764, 0.128], ["Ge", 0.6264, 0.1236, 0.128], ["Ge", 0.8736, 0.3764, 0.128], ["Ge", 0.6264, 0.6236, 0.128], ["Ge", 0.8736, 0.8764, 0.128], ["Ge", 0.9998, 0.9975, 0.081], ["Ge", 0.2513, 0.2547, 0.0859], ["Ge", 0.0006, 0.4928, 0.0855], ["Ge", 0.2477, 0.7503, 0.0826], ["Ge", 0.5076, 0.9927, 0.0844], ["Ge", 0.7634, 0.2413, 0.085], ["Ge", 0.5004, 0.4971, 0.0806], ["Ge", 0.7378, 0.7599, 0.0844], ["Ge", 0.3706, 0.1172, 0.0463], ["Ge", 0.3668, 0.6276, 0.0352], ["Ge", 0.8751, 0.1194, 0.0332], ["Ge", 0.8588, 0.6165, 0.0493], ["Si", 0.1331, 0.3763, 0.0422], ["Si", 0.1255, 0.8749, 0.0377], ["Si", 0.6434, 0.3624, 0.0439], ["Si", 0.6366, 0.8935, 0.0357], ["Si", 0.2571, 0.0034, 0.9999], ["Si", 0.2031, 0.5312, 0.9996], ["Si", 0.7343, 0.0542, 0.9801], ["Si", 0.7494, 0.4976, 0.0026], ["Ge", 0.0534, 0.2226, 0.997], ["Ge", 0.9857, 0.7273, 0.0057], ["Ge", 0.5209, 0.2208, 0.0065], ["Ge", 0.4755, 0.7898, 0.9966], ["Si", 0.339, 0.8757, 0.7814], ["Si", 0.6705, 0.1158, 0.5832], ["Si", 0.2641, 0.4662, 0.6945], ["O", 0.9337, 0.9218, 0.8327], ["O", 0.7168, 0.7025, 0.72], ["Si", 0.3546, 0.329, 0.7693], ["O", 0.8141, 0.614, 0.5138], ["O", 0.5839, 0.3838, 0.6397], ["O", 0.8661, 0.7355, 0.9675], ["O", 0.7646, 0.7312, 0.6393], ["O", 0.1783, 0.5744, 0.5864], ["Si", 0.6925, 0.082, 0.8232], ["Si", 0.0489, 0.561, 0.6097], ["O", 0.228, 0.3855, 0.6553], ["Si", 0.7103, 0.4215, 0.8825], ["Si", 0.0732, 0.6966, 0.6978], ["O", 0.0249, 0.4208, 0.62], ["O", 0.8422, 0.3971, 0.5416], ["O", 0.9971, 0.4895, 0.8298], ["O", 0.7881, 0.9487, 0.9525], ["Si", 0.9173, 0.6746, 0.4871], ["O", 0.1838, 0.1813, 0.8935], ["N", 0.0611, 0.7127, 0.8446], ["Si", 0.5076, 0.6849, 0.8112], ["O", 0.9679, 0.124, 0.9119], ["Si", 0.3062, 0.4826, 0.913], ["O", 0.5787, 0.7706, 0.5882], ["O", 0.6116, 0.9954, 0.4686], ["N", 0.3789, 0.9262, 0.9743], ["O", 0.8549, 0.7718, 0.4566], ["O", 0.5311, 0.7305, 0.9473], ["O", 0.0456, 0.934, 0.47], ["O", 0.3046, 0.3828, 0.8122], ["O", 0.7864, 0.1988, 0.5744], ["O", 0.5665, 0.176, 0.6118], ["Si", 0.597, 0.3458, 0.7339], ["O", 0.3014, 0.9584, 0.6599], ["Si", 0.8341, 0.1817, 0.9063], ["N", 0.2195, 0.5255, 0.873], ["Si", 0.4705, 0.01, 0.9432], ["O", 0.4832, 0.3155, 0.9664], ["O", 0.9292, 0.7459, 0.698], ["O", 0.5363, 0.2631, 0.6985], ["Si", 0.8403, 0.2177, 0.7588], ["O", 0.0152, 0.7461, 0.5139], ["Si", 0.2514, 0.9429, 0.5591], ["Si", 0.4688, 0.7923, 0.5573], ["Si", 0.0654, 0.5665, 0.8649], ["O", 0.5402, 0.9468, 0.9063], ["Si", 0.5025, 0.7229, 0.47], ["N", 0.4545, 0.5135, 0.9216], ["O", 0.9542, 0.8324, 0.9067], ["O", 0.9321, 0.1897, 0.7223], ["O", 0.7668, 0.4442, 0.8387], ["O", 0.9026, 0.3217, 0.7868], ["O", 0.1171, 0.0518, 0.7074], ["O", 0.7119, 0.5702, 0.5824], ["O", 0.3532, 0.335, 0.9032], ["O", 0.9967, 0.5249, 0.9075], ["Si", 0.1331, 0.7139, 0.7946], ["O", 0.3733, 0.6833, 0.5563], ["Si", 0.3131, 0.6166, 0.5949], ["Si", 0.022, 0.8502, 0.864], ["O", 0.5934, 0.2183, 0.4589], ["Si", 0.8757, 0.4516, 0.8055], ["O", 0.1842, 0.7345, 0.458], ["Si", 0.0777, 0.0945, 0.8809], ["Si", 0.3237, 0.1928, 0.8929], ["O", 0.8521, 0.4608, 0.9699], ["O", 0.6214, 0.6306, 0.7885], ["O", 0.3955, 0.9172, 0.5649], ["O", 0.6836, 0.5513, 0.9048], ["Si", 0.6159, 0.863, 0.8739], ["N", 0.8109, 0.0916, 0.7878], ["O", 0.5719, 0.6118, 0.6458], ["O", 0.9996, 0.2143, 0.5368], ["Si", 0.601, 0.2444, 0.654], ["O", 0.0956, 0.6217, 0.9879], ["Si", 0.127, 0.3229, 0.6276], ["O", 0.5723, 0.1446, 0.808], ["O", 0.4302, 0.5959, 0.4679], ["O", 0.1757, 0.5744, 0.7048], ["O", 0.8302, 0.5449, 0.7713], ["O", 0.8741, 0.3729, 0.4469], ["Si", 0.115, 0.8219, 0.4901], ["Si", 0.2152, 0.9473, 0.7006], ["O", 0.6094, 0.0909, 0.5392], ["N", 0.7912, 0.1211, 0.862], ["O", 0.7112, 0.2699, 0.7481], ["O", 0.2714, 0.3744, 0.7333], ["O", 0.7529, 0.9153, 0.6854], ["N", 0.6183, 0.6702, 0.4411], ["Si", 0.8312, 0.8265, 0.9311], ["N", 0.1563, 0.8179, 0.6831], ["Si", 0.6591, 0.6723, 0.6129], ["Si", 0.8282, 0.5359, 0.5552], ["O", 0.4338, 0.7669, 0.7795], ["O", 0.9197, 0.0475, 0.6588], ["Si", 0.7956, 0.7738, 0.6856], ["O", 0.21, 0.5913, 0.7954], ["Si", 0.6469, 0.1226, 0.4923], ["O", 0.3575, 0.1845, 0.7735], ["O", 0.1775, 0.2807, 0.5833], ["O", 0.9443, 0.5886, 0.5775], ["Si", 0.01, 0.1267, 0.6859], ["Si", 0.8583, 0.2527, 0.5352], ["O", 0.4246, 0.5774, 0.8283], ["Si", 0.9035, 0.0635, 0.8276], ["O", 0.3175, 0.7179, 0.6309], ["O", 0.7246, 0.0052, 0.61], ["O", 0.0723, 0.7207, 0.751], ["O", 0.2049, 0.077, 0.5507], ["O", 0.0705, 0.2171, 0.6544], ["O", 0.768, 0.1701, 0.9497], ["O", 0.3843, 0.1644, 0.8514], ["O", 0.1188, 0.9555, 0.8782], ["O", 0.0823, 0.1456, 0.4362], ["O", 0.7168, 0.1611, 0.6681], ["Si", 0.9409, 0.4167, 0.9345], ["Si", 0.5753, 0.5964, 0.9365], ["O", 0.6484, 0.479, 0.725], ["O", 0.5775, 0.0809, 0.9724], ["Si", 0.4987, 0.3645, 0.9208], ["O", 0.1825, 0.8826, 0.5972], ["O", 0.2197, 0.8279, 0.8036], ["O", 0.4037, 0.9762, 0.8088], ["O", 0.4227, 0.8314, 0.4433], ["O", 0.4052, 0.4973, 0.6855], ["O", 0.7259, 0.8007, 0.8984], ["O", 0.8453, 0.3398, 0.9034], ["O", 0.6335, 0.5541, 0.9801], ["O", 0.0278, 0.1327, 0.836], ["O", 0.0321, 0.3206, 0.9524], ["O", 0.5407, 0.7572, 0.853], ["O", 0.0484, 0.641, 0.6491], ["O", 0.2377, 0.4754, 0.9554], ["O", 0.9958, 0.5733, 0.464], ["O", 0.1657, 0.1072, 0.9806], ["Si", 0.7049, 0.5909, 0.7501], ["Si", 0.4303, 0.1158, 0.8084], ["Si", 0.2391, 0.8363, 0.6401], ["O", 0.6578, 0.9462, 0.8363], ["O", 0.4934, 0.368, 0.7671], ["Si", 0.4898, 0.4948, 0.6451], ["O", 0.2188, 0.8695, 0.5186], ["O", 0.3995, 0.5058, 0.6065], ["O", 0.3887, 0.1193, 0.9282], ["O", 0.5271, 0.7885, 0.5119], ["Si", 0.7766, 0.0298, 0.6559], ["N", 0.6075, 0.3217, 0.8917], ["Si", 0.1449, 0.2075, 0.5418], ["N", 0.7871, 0.1905, 0.493], ["O", 0.2061, 0.2564, 0.4988], ["O", 0.3023, 0.9369, 0.7396], ["Si", 0.2937, 0.5197, 0.826]]}, "definitions": "The barrier for holes is the channel's valence edge less the insulator's, and that for electrons is the insulator's conduction edge less the channel's. By our own rule, the glass's valence edge passes over one filled level for every 20 anions, which in oxides usually puts it 0.2 to 0.7 eV under the highest, and with nitrogen can put it further. Its conduction edge passes over up to as many empty levels that are spread over fewer than ten atoms.", "notes_on_the_results": {"why_null": "Most of this design's stacks have no gap, so charge can cross their interfaces and pin the line-up. The mean barriers are left null, as are those of each stack with no gap."}, "run_times": ["r²SCAN and HSE06 on the channel's crystal in our DFT code (8 atoms): 227 s on 16 vCPUs (AMD EPYC).", "melt, quench and vibrations of the glass with PET-MAD, 6 runs (119 atoms): 1,652 to 2,579 s each on 4 vCPUs (AMD EPYC).", "r²SCAN relaxation of the glass in our DFT code, 6 runs (119 atoms): 101 to 241 s each on 16 vCPUs (AMD EPYC, Intel Xeon).", "levels of the glass in our DFT code, once with HSE06 and twice with dielectric-dependent PBE0, 6 runs (119 atoms): 208 to 285 s each on 16 vCPUs (AMD EPYC).", "melt and quench of the insulator on the channel with PET-MAD, 10 runs (243 atoms): 519 to 1,297 s each on 16 vCPUs (AMD EPYC, Intel Xeon).", "r²SCAN relaxation of the stack in our DFT code, 10 runs (243 atoms): 213 to 541 s each on 16 vCPUs (AMD EPYC, Intel Xeon)."]}